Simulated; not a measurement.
{"formula": "Y3ScCu2", "space_group": "Pmc2_1", "property": "Bader charges", "method": {"name": "r²SCAN, with Bader's analysis of the density", "program": "our DFT code", "known_error": "In our tests on over 100 crystals, our DFT code's and VASP's mean charges of an element differed by 0.01 e in the median, and by about 0.3 e at most, in perchlorates, where our DFT code's match a calculation with all the electrons."}, "notes": ["Sites are numbered by element in the order of the structure's list, and are given only where an element's atoms differ by 0.05 e or more.", "A Bader charge is not an oxidation state: in a salt it's usually smaller, and in an alloy it also counts how the atoms share the space.", "Our own script averages the atoms' charges, and gives any maximum of the density on a bond between two like atoms of a non-metal or metalloid to those atoms.", "Electrons between the atoms, as in an electride, count as an atom's unless the density has a maximum there.", "The remaining notes are on the crystal's structure and ground state.", "r²SCAN can give a metal moments that are too large, or that the real one lacks, and can choose the wrong order."], "structure": {"cell": {"a": 3.596, "b": 9.483, "c": 8.544}, "sites": [["Y", "2a", 0, 0.0753, 0], ["Y", "2a", 0, 0.2873, 0.3351], ["Y", "2b", 0.5, 0.2246, 0.673], ["Sc", "2b", 0.5, 0.4335, 0.0054], ["Cu", "2a", 0, 0.44, 0.7206], ["Cu", "2b", 0.5, 0.0666, 0.2819]], "relaxed_in": "r²SCAN", "starting_structure": "a calculated one from the Alexandria database"}, "values": {"mean_charges_e": {"Y": 1.13, "Sc": 1.16, "Cu": -2.27}, "charges_of_unlike_sites_e": {"Y1": 1.3, "Y2": 1.1, "Y3": 0.99}, "mean_basin_volumes_Å3": {"Y": 21.1, "Sc": 17.5, "Cu": 32.4}}, "ground_state": {"method": "r²SCAN", "program": "our DFT code", "energy_above_hull_meV_per_atom": 84, "magnetic_order": "antiferromagnetic"}, "run_times": {"this_property": ["Our DFT code, r²SCAN single point with Bader charges (24 atoms, 160 k-points, spin-polarised): 12 min on 16 vCPUs (AMD EPYC)."]}}